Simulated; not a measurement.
{"formula": "Ti4NbBi4", "space_group": "I4/m", "property": "plasma frequency and Fermi velocity", "method": {"name": "r²SCAN", "program": "The DFT code and BoltzTraP2 26.3.1", "known_error": "In our tests on 28 metals, its plasma frequencies missed the measured ones by 13% in the median and were mostly too high, most of all in the magnets Fe and FeSn, at 1.7 and 2.6 times the measured."}, "notes": ["BoltzTraP2 interpolated the bands from 353 irreducible k-points. The sums over the Fermi surface are at 300 K, without spin–orbit coupling. The plasma frequency is Drude's, unscreened. All electrons are taken to have one mean free path λ, which isn't calculated. Correlations that make electrons heavier are left out.", "These are the figures of the magnetic order that is given, and can change much with that order."], "caution": "The crystal's structure or ground state is in some doubt; see the notes after the results.", "structure": {"cell": {"a": 10.678, "c": 3.69}, "sites": [["Ti", "8h", 0.3189, 0.3899, 0], ["Nb", "2a", 0, 0, 0], ["Bi", "8h", 0.0668, 0.2856, 0]], "relaxed_in": "r²SCAN", "starting_structure": "a calculated one, made by putting other elements into a structure from the Materials Project or the Crystallography Open Database and relaxing it with the learned potential PET-OMat"}, "values": {"plasma_frequency_eV": 2.4, "rms_fermi_velocity_1e5_m_per_s": 2.81, "resistivity_times_mean_free_path_1e-16_ohm_m2": 26.4, "lowest_plasma_frequency_eV": 1.91, "highest_plasma_frequency_eV": 3.16, "resistivity_times_mean_free_path_along_best_axis_1e-16_ohm_m2": 17.7, "resistivity_times_mean_free_path_along_worst_axis_1e-16_ohm_m2": 35.0, "spin_polarisation_of_current_percent": 7}, "ground_state": {"method": "r²SCAN", "program": "dft", "energy_above_hull_meV_per_atom": 0, "magnetic_order": "ferromagnetic", "kind_of_order_is_decided_in_this_method": false}, "notes_on_the_results": {"notes": ["The plasma frequency is 1.91 eV in the ab plane and 3.16 along c, with a root mean square of 2.40.", "The resistivity times λ is 35.0 × 10⁻¹⁶ Ω m² in the ab plane and 17.7 along c, with a harmonic mean of 26.4.", "The mean plasma frequency is 1.76 eV for the majority spin and 1.63 eV for the minority spin, which add in squares. In these sums the two spins have 0.43 and 0.23 states per eV and atom, with root-mean-square velocities of 2.54 and 3.26 × 10⁵ m/s. With one relaxation time, the current's spin polarisation is 7%, in favour of the majority spin.", "The remaining notes are on the crystal's structure and ground state.", "The magnetic order is undecided, since the lowest states are too close to rank with confidence. DFT often gives a metal weak moments that the real one lacks, so this one's may not be real."]}, "run_times": {"this_property": ["r²SCAN single point with band energies, 5 runs (9 atoms, 648 k-points, spin-polarised): from 22 s (bands at 53 k-points) to 39 s (bands at 320 k-points) on 16 vCPUs (AMD EPYC), summing to 2.7 min.", "BoltzTraP2, band interpolation and Boltzmann transport, 3 runs (9 atoms, 14 bands): from 3 s (53 irreducible k-points) to 5 s (353 irreducible k-points) on 4 vCPUs (Intel Xeon), summing to 12 s.", "Together these used 45 vCPU-minutes."]}}